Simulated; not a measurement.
{"material": "amorphous SiO₂/largely crystalline HfO₂ with an oxide layer of 75% Tb and 25% Ca", "family": "dipole layers between amorphous silica and largely crystalline hafnia", "design": {"dopant": "Tb", "codopant": "Ca", "share": 25}, "added_cations_1e14_per_cm2": {"Ca": 1.81, "Tb": 5.44}, "method": "Learned potentials made this structure. NEP89 quenched the two films, and PET-MAD relaxed them, and then, with every mass set to 25 u, melted the middle of the stack at 5000 K, held it at 3200 K for 4.5 ps, cooled it to 1400 K in 9 ps and then to 100 K, and relaxed it. r²SCAN in our DFT code at 500 eV (PAW, Γ point, dipole correction) then relaxed it for up to 12 steps, towards 0.12 eV/Å. Atoms tagged 0 stayed where the potentials put them, and those tagged 2 moved as one body. The undoped stacks' and crystalline oxides' values were calculated beforehand in our DFT code, with the same PAW files. A threshold shift is the vacuum step of a blank, which is the same stack with a layer of HfO₂, less this stack's. The learned potential is poor for open 4f shells, so it melted Y in place of Tb, and only the DFT relaxation tells the two apart. There Tb is trivalent, with its 4f electrons held in the core, so their levels are left out of the gap.", "check_against_measurements": "This method missed its check: for six elements, differences between mean shifts were 0.32 V off, where 0.25 was allowed and predicting no change gives 0.44. That supports a large change's direction, and not its size. The other quantities are unchecked. No measured shift was compared for Ca. No measured shift was compared for Tb.", "limits": "There is no silicon channel, gate metal or fixed charge, and the layer was put at the interface by hand. The potentials have no explicit long-range electrostatics. PET-MAD's energies favour large dipoles more than r²SCAN's do, so it probably exaggerates differences between layers. The slab's free faces can set its gap. The melt's height is fixed by an assumed volume for each oxide, which the added thickness mostly repeats.", "note": "This is one small glass. Its step scatters from glass to glass by 0.6 to 1.2 V, depending on the layer, so only the mean of many is a prediction. A state's shares are as our DFT code divides it among the atoms, and another division would give other shares.", "caution": "Some of these results are doubtful; see the notes after them.", "zero_of_the_shifts": "The blank only adds HfO₂ to HfO₂, which should shift nothing, yet its vacuum step lies 0.26 ± 0.05 V from that of the stack with no layer, for an unknown cause. So the zero of these shifts is unsure by about that much, and those from the blank were mostly more negative than the measured ones.", "threshold_shift_of_all_cells_V": {"mean": -0.544, "standard_error": 0.074, "cells": 127, "mean_from_the_stack_with_no_layer": -0.282}, "r2SCAN": {"vacuum_step_hafnia_less_silica_eV": -1.459, "slab_gap_eV": 3.886, "highest_filled_state_shares": {"O": 0.93, "Si": 0.0, "Hf": 0.03, "Tb": 0.02, "Ca": 0.02}, "lowest_empty_state_shares": {"O": 0.39, "Si": 0.0, "Hf": 0.61, "Tb": 0.0, "Ca": 0.0}, "threshold_shift_V": -0.221, "largest_force_left_eV_per_angstrom": 0.09, "dopants": {"Ca": {"effective_coordination_number": 4.4, "oxygen_bond_angstrom": 2.331, "share_of_its_oxygens_on_Si": 0.44, "share_of_its_oxygens_on_Hf": 0.44}, "Tb": {"effective_coordination_number": 5.91, "oxygen_bond_angstrom": 2.315, "share_of_its_oxygens_on_Si": 0.4, "share_of_its_oxygens_on_Hf": 0.52}}, "Si_O_Si_bridges": 44, "oxygens_on_one_Si": 8, "O_O_bonds": 0}, "structure_from_the_learned_potentials": {"cell_angstrom": [10.5, 10.5, 29.0], "elements": "O O Si O O Si O Si Si O O O Si O O O O O O O O O O Si O O O O O Si Si O Si Si O O O O Si O O O O Si Si O Si Si Si O O Si Si O Si O O O Si O O O Si O Si O O Si O O O Si O O Hf O O O Hf O Hf O O O O O O Hf O O Hf O O O O O Hf O Hf O Hf O Hf O Hf Hf O Hf Hf Hf O Hf O O Hf O O Hf O Hf O Hf O O O O O O O O Hf Hf O Hf O O O O Hf O Hf O O O O Tb Tb O O Ca O O O Tb O Tb Tb Ca O O O O Tb", "tags": "1011100100000111101111000110011001011110001000101000001011010010000110101212212112111221121111211222112222122221212121221122122111121112222112121111111111111111111", "positions_angstrom": [[6.946, 7.979, 11.623], [4.267, 9.809, 8.854], [2.238, 8.936, 11.585], [0.332, 2.732, 14.046], [9.452, 5.003, 13.629], [1.011, 0.326, 6.806], [6.202, 9.382, 6.933], [8.891, 0.582, 11.794], [4.406, 6.244, 7.275], [1.91, 1.123, 5.705], [3.037, 5.492, 7.666], [6.726, 3.792, 5.245], [10.164, 8.204, 6.694], [0.975, 6.218, 10.158], [1.051, 9.297, 12.592], [2.774, 7.636, 14.728], [7.557, 1.506, 11.446], [7.624, 4.59, 7.664], [3.402, 8.035, 12.249], [8.991, 0.402, 13.424], [2.71, 0.016, 10.951], [2.115, 8.477, 10.004], [8.337, 10.475, 7.924], [10.288, 6.881, 9.235], [7.386, 8.302, 8.972], [1.813, 3.866, 9.376], [8.706, 9.704, 10.946], [5.408, 3.419, 7.527], [9.9, 5.67, 8.229], [3.928, 7.336, 13.642], [6.948, 7.521, 13.189], [10.489, 1.35, 7.512], [3.357, 1.663, 6.232], [1.544, 4.795, 10.657], [8.288, 2.269, 6.592], [0.58, 4.013, 11.726], [2.922, 4.921, 11.509], [1.617, 5.041, 13.855], [8.028, 8.324, 10.478], [9.252, 4.658, 5.742], [2.946, 2.609, 7.513], [0.332, 9.541, 6.08], [5.459, 7.918, 13.811], [2.288, 4.052, 7.841], [7.985, 3.82, 6.273], [8.599, 2.178, 9.228], [7.779, 2.82, 10.519], [4.647, 9.438, 7.312], [2.725, 9.866, 9.375], [0.233, 6.815, 6.059], [1.908, 10.267, 8.031], [6.268, 4.406, 8.517], [8.918, 1.454, 7.83], [4.84, 5.424, 5.909], [0.293, 4.179, 13.334], [10.433, 8.205, 8.308], [4.125, 5.702, 13.605], [6.476, 3.61, 9.895], [7.622, 9.087, 7.587], [9.174, 7.18, 10.375], [4.16, 0.255, 6.459], [5.475, 5.844, 8.484], [7.954, 4.558, 13.085], [4.175, 7.852, 7.065], [10.364, 5.351, 6.697], [8.543, 8.26, 6.534], [1.026, 4.237, 6.84], [3.071, 4.58, 13.099], [3.29, 3.03, 13.485], [4.233, 2.712, 5.315], [8.278, 3.966, 11.578], [5.255, 3.833, 5.931], [3.103, 7.818, 19.939], [6.768, 0.809, 23.694], [7.023, 2.605, 19.449], [6.771, 4.308, 23.704], [1.516, 0.807, 23.695], [0.704, 9.643, 18.038], [2.812, 9.549, 23.326], [6.54, 1.044, 15.297], [7.009, 5.872, 19.569], [9.538, 2.557, 21.935], [5.681, 0.904, 20.06], [8.198, 0.93, 19.625], [8.65, 6.224, 18.286], [9.209, 7.809, 23.747], [6.816, 6.055, 21.742], [4.248, 4.344, 18.152], [5.678, 4.293, 20.05], [6.813, 9.559, 21.737], [1.969, 6.161, 19.686], [0.415, 0.758, 20.109], [3.307, 9.546, 18.195], [2.948, 4.389, 19.749], [6.817, 2.565, 21.741], [0.382, 4.226, 16.454], [9.779, 4.318, 18.21], [1.564, 6.053, 21.742], [2.815, 2.553, 23.328], [6.768, 7.81, 23.696], [7.009, 9.748, 19.646], [8.2, 4.212, 19.699], [8.064, 9.555, 23.321], [4.284, 9.551, 21.935], [0.15, 0.807, 22.221], [8.065, 2.555, 23.325], [5.869, 9.817, 18.043], [8.065, 6.056, 23.328], [2.813, 6.051, 23.33], [0.15, 7.806, 22.222], [3.958, 7.803, 23.753], [4.35, 0.899, 18.272], [3.963, 4.301, 23.754], [1.332, 0.318, 14.871], [5.399, 7.803, 22.225], [0.453, 7.831, 20.017], [4.287, 6.053, 21.942], [9.668, 0.668, 18.21], [1.516, 7.803, 23.698], [0.153, 4.306, 22.225], [4.595, 8.277, 16.404], [1.893, 9.591, 19.695], [9.209, 0.803, 23.746], [9.536, 9.557, 21.929], [5.703, 5.953, 18.067], [3.957, 0.798, 23.748], [1.567, 2.563, 21.741], [3.696, 0.914, 16.284], [0.373, 4.154, 19.953], [2.99, 0.827, 19.89], [4.579, 7.812, 18.271], [5.404, 4.305, 22.229], [5.626, 2.67, 17.948], [1.753, 2.49, 19.65], [0.602, 2.124, 17.97], [4.289, 2.556, 21.941], [1.563, 9.554, 21.739], [9.212, 4.304, 23.748], [5.398, 0.803, 22.223], [6.067, 7.817, 19.933], [10.061, 7.801, 18.071], [1.52, 4.306, 23.703], [8.62, 9.108, 18.635], [9.537, 6.056, 21.939], [3.432, 4.194, 16.245], [10.018, 9.283, 14.576], [1.355, 1.164, 12.745], [0.323, 7.83, 16.158], [9.227, 0.09, 16.302], [5.141, 2.678, 15.015], [0.686, 6.061, 18.147], [3.193, 6.27, 17.923], [7.284, 3.493, 14.084], [2.625, 9.458, 16.086], [8.571, 2.62, 17.685], [1.853, 2.473, 16.089], [8.411, 1.859, 15.165], [6.43, 9.414, 15.724], [3.093, 2.564, 18.13], [10.28, 1.256, 11.373], [7.083, 5.913, 13.105], [7.992, 8.256, 14.178], [1.788, 5.924, 16.102]]}, "structure_after_r2SCAN": {"cell_angstrom": [10.5, 10.5, 29.0], "elements": "O O Si O O Si O Si Si O O O Si O O O O O O O O O O Si O O O O O Si Si O Si Si O O O O Si O O O O Si Si O Si Si Si O O Si Si O Si O O O Si O O O Si O Si O O Si O O O Si O O Hf O O O Hf O Hf O O O O O O Hf O O Hf O O O O O Hf O Hf O Hf O Hf O Hf Hf O Hf Hf Hf O Hf O O Hf O O Hf O Hf O Hf O O O O O O O O Hf Hf O Hf O O O O Hf O Hf O O O O Tb Tb O O Ca O O O Tb O Tb Tb Ca O O O O Tb", "tags": "1011100100000111101111000110011001011110001000101000001011010010000110101212212112111221121111211222112222122221212121221122122111121112222112121111111111111111111", "positions_angstrom": [[6.962, 8.022, 11.54], [4.267, 9.809, 8.854], [2.312, 8.885, 11.505], [0.394, 2.719, 13.926], [9.561, 5.033, 13.555], [1.011, 0.326, 6.806], [6.202, 9.382, 6.933], [8.993, 0.612, 11.674], [4.406, 6.244, 7.275], [1.91, 1.123, 5.705], [3.037, 5.492, 7.666], [6.726, 3.792, 5.245], [10.164, 8.204, 6.694], [0.995, 6.223, 10.132], [1.12, 9.223, 12.498], [2.914, 7.631, 14.534], [7.628, 1.536, 11.449], [7.624, 4.59, 7.664], [3.527, 8.003, 12.083], [9.213, 0.422, 13.28], [2.754, -0.015, 10.908], [2.138, 8.449, 9.929], [8.337, 10.475, 7.924], [10.288, 6.881, 9.235], [7.386, 8.302, 8.972], [1.788, 3.833, 9.346], [8.751, 9.736, 10.844], [5.408, 3.419, 7.527], [9.9, 5.67, 8.229], [4.064, 7.304, 13.467], [7.05, 7.512, 13.072], [10.489, 1.35, 7.512], [3.357, 1.663, 6.232], [1.568, 4.796, 10.599], [8.288, 2.269, 6.592], [0.633, 4.0, 11.662], [2.988, 4.915, 11.371], [1.746, 5.016, 13.717], [8.068, 8.35, 10.438], [9.252, 4.658, 5.742], [2.946, 2.609, 7.513], [0.332, 9.541, 6.08], [5.569, 7.897, 13.674], [2.288, 4.052, 7.841], [7.985, 3.82, 6.273], [8.599, 2.178, 9.228], [7.805, 2.839, 10.497], [4.647, 9.438, 7.312], [2.731, 9.853, 9.344], [0.233, 6.815, 6.059], [1.908, 10.267, 8.031], [6.268, 4.406, 8.517], [8.918, 1.454, 7.83], [4.84, 5.424, 5.909], [0.384, 4.181, 13.264], [10.433, 8.205, 8.308], [4.247, 5.668, 13.43], [6.479, 3.612, 9.898], [7.622, 9.087, 7.587], [9.2, 7.19, 10.386], [4.16, 0.255, 6.459], [5.475, 5.844, 8.484], [8.074, 4.584, 12.99], [4.175, 7.852, 7.065], [10.364, 5.351, 6.697], [8.543, 8.26, 6.534], [1.026, 4.237, 6.84], [3.18, 4.548, 12.943], [3.354, 2.989, 13.315], [4.233, 2.712, 5.315], [8.381, 4.001, 11.484], [5.255, 3.833, 5.931], [3.435, 7.808, 19.664], [7.115, 0.796, 23.394], [7.341, 2.593, 19.139], [7.118, 4.295, 23.404], [1.864, 0.794, 23.394], [1.054, 9.622, 17.73], [3.159, 9.536, 23.025], [6.796, 1.04, 15.08], [7.306, 5.86, 19.272], [9.885, 2.543, 21.635], [6.0, 0.899, 19.75], [8.507, 0.919, 19.345], [8.946, 6.227, 18.016], [9.556, 7.795, 23.446], [7.163, 6.042, 21.442], [4.557, 4.33, 17.845], [5.998, 4.275, 19.748], [7.16, 9.545, 21.437], [2.305, 6.152, 19.408], [0.744, 0.728, 19.815], [3.643, 9.55, 17.951], [3.266, 4.37, 19.452], [7.164, 2.552, 21.44], [0.631, 4.218, 16.202], [10.081, 4.333, 17.953], [1.912, 6.04, 21.442], [3.162, 2.539, 23.028], [7.116, 7.797, 23.395], [7.321, 9.737, 19.35], [8.507, 4.204, 19.402], [8.411, 9.542, 23.02], [4.632, 9.538, 21.635], [0.498, 0.793, 21.92], [8.412, 2.541, 23.024], [6.188, 9.79, 17.746], [8.412, 6.042, 23.027], [3.16, 6.037, 23.03], [0.497, 7.792, 21.921], [4.305, 7.789, 23.452], [4.666, 0.892, 17.983], [4.31, 4.288, 23.454], [1.551, 0.361, 14.665], [5.746, 7.79, 21.924], [0.79, 7.829, 19.736], [4.634, 6.04, 21.641], [9.992, 0.649, 17.964], [1.863, 7.789, 23.397], [0.501, 4.293, 21.925], [4.804, 8.256, 16.147], [2.224, 9.586, 19.41], [9.556, 0.79, 23.446], [9.883, 9.544, 21.629], [6.015, 5.935, 17.766], [4.304, 0.784, 23.448], [1.914, 2.549, 21.441], [3.979, 0.877, 16.006], [0.692, 4.136, 19.674], [3.313, 0.833, 19.606], [4.886, 7.796, 17.994], [5.751, 4.292, 21.928], [5.941, 2.664, 17.633], [2.081, 2.484, 19.35], [0.914, 2.102, 17.691], [4.636, 2.542, 21.641], [1.91, 9.54, 21.438], [9.56, 4.291, 23.448], [5.746, 0.79, 21.922], [6.385, 7.803, 19.645], [10.349, 7.78, 17.831], [1.867, 4.292, 23.403], [8.958, 9.101, 18.412], [9.884, 6.042, 21.638], [3.72, 4.184, 15.965], [10.183, 9.229, 14.376], [1.436, 1.178, 12.576], [0.544, 7.793, 15.928], [9.483, 0.064, 16.093], [5.36, 2.603, 14.771], [0.981, 6.042, 17.902], [3.499, 6.253, 17.655], [7.418, 3.509, 13.97], [2.796, 9.458, 15.888], [8.87, 2.598, 17.419], [2.124, 2.454, 15.794], [8.67, 1.902, 15.038], [6.603, 9.445, 15.462], [3.411, 2.551, 17.833], [10.359, 1.268, 11.168], [7.187, 5.916, 12.972], [8.125, 8.248, 14.016], [2.059, 5.924, 15.884]]}, "notes_on_the_results": {"known_limit": "Where our DFT code holds a lanthanide's 4f shell in the core, it uses pslibrary's PAW files with an added f projector. That projector was set by agreement with VASP, so a repeat in VASP isn't wholly independent. "}, "run_times": ["melt and quench of 2 cells with the learned potential PET-MAD, 64 runs (163 atoms): 2,043 to 5,479 s each on 4 vCPUs (AMD EPYC, Intel Xeon).", "r²SCAN relaxation in our DFT code, 127 runs (163 atoms): 131 to 1,026 s each on 16 vCPUs (AMD EPYC, Intel Xeon).", "HSE06 single point in our DFT code, 4 runs (163 atoms): 568 to 912 s each on 16 vCPUs (AMD EPYC, Intel Xeon)."]}